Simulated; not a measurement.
{"property": "how strain changes a point defect's energies", "host": "orthorhombic NiSi", "formula": "NiSi", "defect": "Hf on a site of Ni", "symbol": "Hf_Ni", "method": "Plane-wave PAW DFT, in a supercell of 96 sites with 4×4×4 k-points, Methfessel–Paxton smearing of 0.2 eV and the defect's own symmetry, at 0 K and without vibrations, dispersion or spin–orbit coupling. It started on that site and was rattled and relaxed, and no other site was searched. PBEsol relaxed the atoms to 0.005 eV/Å without strain, and to 0.01 at each strain of the series. r²SCAN and RPBE each moved the atoms again, without strain. Each method has its own lattice and elastic constants, and its cutoff's middle is 390 eV in PBEsol, 570 eV in r²SCAN and 390 eV in RPBE. Each relaxed cell was searched for lower electronic states of that symmetry. A strained one starts from the unstrained structure and magnetic order, so another form may come lower under strain. Dipoles come from the stress less the perfect supercell's, averaged over the defect's own symmetry.", "known_error": "On about 4×4×4 k-points the main method (PBEsol, or RPBE in Fe, Co and Ni) missed 63 measured volumes of solutes and vacancies in elemental metals by just over 25% of their mean size on average, with every clear sign right, which narrowly fails a mark that was set beforehand. It was worst in iron and for both vacancies that were checked, whose contractions came out about twice the measured ones. No compound was checked. The series' departures from straight lines depend on the k-mesh, and are unsure.", "definitions": "Strain and stress are positive in tension. The conventional cell's a lies along x and its b in the plane of x and y, and tensors are listed as xx, yy, zz, yz, xz and xy. The elastic dipole is minus the formation energy's slope in the strain, with the atoms' chemical potentials fixed. The relaxation volume is that energy's slope in the pressure, where 1 Å³ is 6.24 meV/GPa. It's the crystal's change of volume at a fixed number of sites. An atom's listed neighbours are only its nearest, and may leave out bonds that are over about a tenth longer. Under biaxial strain the crystal is a film on the named plane with a free face, and under uniaxial stress a bar along the named direction with free sides, both by linear elasticity.", "notes": ["In this host the slopes under biaxial strain or uniaxial stress depend on the k-mesh, and are rough. In four repeats on a finer k-mesh in this host, a slope under biaxial strain or uniaxial stress moved by 12 to 43% of its record's largest."], "host_crystal": {"space_group": "Pnma", "a_b_c_Å": {"PBEsol": [5.099, 3.359, 5.511], "r²SCAN": [5.111, 3.345, 5.568], "RPBE": [5.213, 3.378, 5.667]}, "volume_per_atom_Å3": {"PBEsol": 11.8, "r²SCAN": 11.9, "RPBE": 12.48}, "bulk_modulus_GPa": {"PBEsol": 182, "r²SCAN": 179, "RPBE": 156}, "elastic_constants_in_PBEsol_GPa": {"C11": 294, "C12": 178, "C13": 100, "C22": 244, "C23": 165, "C33": 246, "C44": 119, "C55": 142, "C66": 141}}, "structure_in_PBEsol": {"point_group_within_0.04_Å": "m", "in_words": "One Hf has 6 Si at 2.50 to 2.64 Å and 3 Ni at 2.59 to 2.62 Å, and lies 0.30 Å from a site of Ni, which in the perfect crystal has 6 neighbours at a mean 2.33 Å.", "nearest_atoms_Å": ["Hf 0.00 0.00 0.00", "Si -2.03 0.00 -1.46", "Si 1.63 1.91 -0.35", "Si 1.63 -1.91 -0.35", "Ni 2.42 0.00 0.91", "Si -1.13 -1.66 1.62", "Si -1.13 1.66 1.62", "Si 0.70 0.00 2.54", "Ni -0.23 1.79 -1.90", "Ni -0.23 -1.79 -1.90"]}, "Bader_charges_and_volumes_in_PBEsol": "Hf +1.21 e and 12.7 Å³; the perfect host's Ni -0.57 e and 12.2 Å³; the perfect host's Si +0.57 e and 11.4 Å³", "elastic_dipole_eV": {"PBEsol": [16.2, 16.7, 16.8, 0.0, 1.3, 0.0], "r²SCAN": [16.6, 16.9, 18.0, 0.0, 1.1, 0.0], "RPBE": [14.8, 14.8, 16.3, 0.0, 1.0, 0.0]}, "relaxation_volume_Å3": {"PBEsol": 14.6, "r²SCAN": 15.5, "RPBE": 15.9}, "slopes_of_the_formation_energy": {"meV_per_%_of_biaxial_strain": {"(0 0 1)": {"PBEsol": -147, "r²SCAN": -157, "RPBE": -134}}, "meV_per_%_of_strain_under_uniaxial_stress": {"[1 0 0]": {"PBEsol": -48, "r²SCAN": -51, "RPBE": -44}}}, "agreement_of_the_methods": "Each of the defect's volumes and slopes has 3 methods. Of the 3 that aren't close to zero, they agree on every sign, and their range is a median 15% of the largest size.", "series_in_PBEsol": {"hydrostatic_pressure": {"volume_change_%": [-1.5, 0.0, 1.5], "pressure_GPa": [2.82, 0.0, -2.63], "defect": {"change_in_formation_energy_meV": [252, 0, -245], "mean_distance_from_Hf_to_its_6_nearest_Si_Å": [2.549, 2.561, 2.573]}}, "biaxial_strain_on_(0 0 1)": {"strain_%": [-2.0, -1.0, 0.0, 1.0, 2.0], "stress_GPa": [-6.68, -3.2, 0.0, 2.91, 5.59], "volume_change_per_unit_strain": 0.92, "defect": {"change_in_formation_energy_meV": [255, 138, 0, -153, -311], "mean_distance_from_Hf_to_its_6_nearest_Si_Å": [2.54, 2.55, 2.561, 2.572, 2.583]}}, "uniaxial_stress_along_[1 0 0]": {"strain_%": [-1.0, 0.0, 1.0], "stress_GPa": [-1.74, 0.0, 1.46], "volume_change_per_unit_strain": 0.32, "defect": {"change_in_formation_energy_meV": [50, 0, -50], "mean_distance_from_Hf_to_its_6_nearest_Si_Å": [2.561, 2.561, 2.561]}}}, "run_times": ["PBEsol relaxation, in the DFT code (96 atoms): 26 s on 32 vCPUs (Intel Xeon).", "PBEsol relaxation and search for lower states of the perfect supercell, in the DFT code (96 atoms): 40 s on 32 vCPUs (AMD EPYC).", "PBEsol relaxation and search for lower states, in the DFT code (96 atoms): 235 s on 32 vCPUs (Intel Xeon).", "PBEsol relaxations and searches for lower states under strain of the perfect supercell, in the DFT code, 3 runs (96 atoms): 86 to 167 s each on 32 vCPUs (AMD EPYC).", "PBEsol relaxations and searches for lower states under strain, in the DFT code, 3 runs (96 atoms): 381 to 2,625 s each on 32 vCPUs (AMD EPYC, Intel Xeon).", "r²SCAN relaxation and search for lower states of the perfect supercell, in the DFT code (96 atoms): 93 s on 32 vCPUs (AMD EPYC).", "r²SCAN relaxation and search for lower states, in the DFT code (96 atoms): 373 s on 32 vCPUs (AMD EPYC).", "RPBE relaxation and search for lower states of the perfect supercell, in the DFT code (96 atoms): 44 s on 32 vCPUs (AMD EPYC).", "RPBE relaxation and search for lower states, in the DFT code (96 atoms): 202 s on 32 vCPUs (AMD EPYC)."]}